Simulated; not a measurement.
{"formula": "BaEuCu2S2F2", "space_group": "P4mm", "property": "magnetic ordering temperature, exchange couplings and magnons", "method": {"name": "r²SCAN+U (U = 5.4 eV on Eu) linear response, with a classical Monte Carlo", "program": "The DFT code and UppASD 6.0.2", "known_error": "It gave 0.5 to 2.9 times the measured one, and came within a quarter for none."}, "notes": ["These values belong to the calculated collinear order, which may well not be the real one, and another order would have others.", "The spins are turned slightly, with all the electrons free to relax, and the energy is mapped on E = −Σ J e·e over pairs of unit vectors, so a positive J favours parallel spins.", "The model leaves out anisotropy, which can hold a collinear order against a small gain.", "The Curie–Weiss temperature is much rougher than an ordering temperature, and can have the wrong sign where couplings compete.", "A coupling's neighbours are the number of such pairs that an atom of its first site has, on average.", "With the same couplings, quantum spins S would have mean-field and Curie–Weiss temperatures (S + 1)/S times as large as these classical ones.", "The model leaves out the spins' dipolar energy, which matters where they order at a few kelvin.", "With a U the couplings and magnons may still be too strong. Classical spins order too low, which can hide that in the temperature.", "The remaining notes are on the crystal's structure and ground state.", "r²SCAN can make the volume of a compound of divalent Eu 5% too small.", "r²SCAN puts europium's filled 4f states too high, so the real gap may be much wider than r²SCAN's.", "r²SCAN can choose the wrong magnetic order, or give one to a crystal that really has none."], "caution": "Some of these results are doubtful; see the notes after them.", "values": {"curie_temperature_K": null, "mean_field_temperature_K": null, "curie_weiss_temperature_K": 0.74, "model_keeps_the_order": false, "magnon_bandwidth_meV": null, "mean_spins_with_what_they_induce_μB": {"Eu": 7.0}, "chief_couplings": [{"pair": "Eu–Eu", "distance_Å": 4.0, "neighbours": 4, "J_meV": -0.02}, {"pair": "Eu–Eu", "distance_Å": 5.65, "neighbours": 4, "J_meV": 0.06}]}, "structure": {"cell": {"a": 3.995, "c": 8.841}, "sites": [["Ba", "1a", 0, 0, 0], ["Eu", "1b", 0.5, 0.5, 0.3542], ["Cu", "2c", 0.5, 0, 0.663], ["S", "1a", 0, 0, 0.5125], ["S", "1b", 0.5, 0.5, 0.8183], ["F", "2c", 0.5, 0, 0.1904]], "relaxed_in": "r²SCAN", "starting_structure": "a calculated one from the Open Quantum Materials Database"}, "ground_state": {"method": "r²SCAN", "program": "dft", "energy_above_hull_meV_per_atom": 47, "magnetic_order": "ferromagnetic", "kind_of_order_is_decided_in_this_method": false}, "notes_on_the_results": {"notes": ["Europium's couplings are weak, so they can be sensitive to the PAW data, to the U, and to the orbitals on which that acts, which here are orthogonalised pseudo-atomic ones.", "In this calculation it is an insulator.", "All of one atom's couplings add up to: Eu +0.19 meV. The model fades them out between 7 and 14 Å, and each sum is of the faded ones, though the chief couplings are given whole.", "Cooled in UppASD, the model ends in another collinear order, 0.07 meV per spin below this order. That gain is 41.7% of the cooled state's energy. In that state the Eu–Eu pairs at 4.00 Å that are parallel in this order have a mean cosine of −1.00, and the Eu–Eu pairs at 8.93 Å that are parallel in this order have a mean cosine of −1.00.", "In a classical Monte Carlo (UppASD) the cooled state orders at 0.80 K, against 1.3 K in mean field. Since that state isn't the collinear order that was calculated, neither of its temperatures is given as a value. Couplings from small turns may not hold so far from the calculated order, so they suggest only that turning some spins would lower it. In one direction its order has next to no stiffness, since its layers or chains are hardly coupled or since couplings cancel, and a lone layer or chain of such spins never quite orders. So the Monte Carlo's figure is only an estimate: the temperature at which the order spreads across the finite sample that was simulated, or across one of its layers. Whether and where the real crystal orders would depend on its anisotropy and on quantum fluctuations, which are left out.", "The response is on a k-mesh of 128 points, with a smearing of 0.05 eV.", "The remaining notes are on the crystal's structure and ground state.", "The magnetic order is undecided, since the lowest states are too close to rank with confidence."]}, "run_times": {"this_property": ["r²SCAN+U single point (8 atoms, 100 k-points, spin-polarised, light settings): 13 s on 4 vCPUs (Intel Xeon).", "r²SCAN+U single point with exchange couplings (8 atoms, 128 k-points, spin-polarised): 7.0 min on 4 vCPUs (Intel Xeon).", "UppASD, classical Heisenberg Monte Carlo temperature scan with the model's ground state (1 spin and 39 couplings per cell, supercells of some thousands of spins): 2.2 min on 2 vCPUs (Intel Xeon).", "Together these used 34 vCPU-minutes."]}}